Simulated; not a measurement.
{"formula": "SrCl2", "space_group": "Fm-3m", "property": "relaxed structure and ground state", "method": {"name": "optB88-vdW", "program": "VASP 6.6.1", "in_general": "The crystal is relaxed with density functional theory in VASP, a plane-wave PAW code, using optB88-vdW, a nonlocal van der Waals functional, with spin. DFT starts from a learned potential's guess (PET-MAD or PET-OMat) where that lies near the starting structure, and from the starting structure too where the guess goes far. A few collinear magnetic orders are tried wherever a moment survives, and the relaxation keeps the starting symmetry unless such an order lowers it. All this is at 0 K, for perfectly ordered crystals, without zero-point energy, spin–orbit coupling or a Hubbard U. VASP gives the energies, forces and stresses, and our own optimiser moves the atoms and the cell, with the stress corrected for the finite cutoff."}, "values": {"volume_Å3_per_atom": 28.21, "density_g_per_cm3": 3.11, "formation_energy_eV_per_atom": -2.815, "band_gap_eV": 5.19, "least_direct_gap_eV": 5.39, "magnetic_order": "none"}, "structure": {"cell": {"a": 6.969}, "sites": [["Sr", "4a", 0, 0, 0], ["Cl", "8c", 0.25, 0.25, 0.25]], "relaxed_in": "optB88-vdW", "starting_structure": "a measured one from the Crystallography Open Database", "before_relaxation": {"space_group": "Fm-3m", "cell": {"a": 6.971}, "sites": [["Sr", "4a", 0, 0, 0], ["Cl", "8c", 0.25, 0.25, 0.25]]}}, "measured": ["Measured at an unlisted temperature: a = 6.971 Å (Brauer and Müller, Zeitschrift für anorganische und allgemeine Chemie 295, 218, 1958; COD 1541509). The relaxed volume is 0.1% smaller."], "notes_on_the_results": {"notes": ["Relaxed SrCl₂: space group Fm-3m, 3 atoms in the primitive cell, 28.21 Å³ per atom, 3.11 g/cm³", "Neighbours: Sr has 8 Cl at 3.02 Å [SrCl₈ cube]. Cl has 4 Sr at 3.02 Å.", "Formation energy: −2.815 eV per atom, from fcc Sr (space group Fm-3m) and Cl₂ molecules.", "Magnetism: no moments survive from a start with parallel spins.", "Band gap (optB88-vdW): 5.19 eV, indirect, from X to Γ. The least direct gap is 5.39 eV, at X."]}, "run_times": {"this_calculation": ["VASP, optB88-vdW single point, 2 runs (3 atoms): 12 s (6×6×6 k-mesh) and 16 s (4×4×4 k-mesh, spin-polarised, light settings) on 16 vCPUs (AMD EPYC).", "The learned potential PET-OMat, finite-difference Hessian to precondition DFT's relaxation (3 atoms): 5 s on 4 vCPUs (AMD EPYC).", "VASP, optB88-vdW relaxation (3 atoms, 4×4×4 k-mesh, 3 steps): 30 s on 16 vCPUs (AMD EPYC).", "VASP, optB88-vdW single point with band energies (3 atoms, 5×5×5 k-mesh, bands at 65 k-points): 22 s on 16 vCPUs (AMD EPYC).", "Together these used 22 vCPU-minutes."]}}